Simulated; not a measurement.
{"formula": "Sc4AsO2", "space_group": "Cccm", "property": "Bader charges", "method": {"name": "r²SCAN, with Bader's analysis of the density", "program": "our DFT code", "known_error": "In our tests on over 100 crystals, our DFT code's and VASP's mean charges of an element differed by 0.01 e in the median, and by about 0.3 e at most, in perchlorates, where our DFT code's match a calculation with all the electrons."}, "notes": ["Sites are numbered by element in the order of the structure's list, and are given only where an element's atoms differ by 0.05 e or more.", "A Bader charge is not an oxidation state: in a salt it's usually smaller, and in an alloy it also counts how the atoms share the space.", "Our own script averages the atoms' charges, and gives any maximum of the density on a bond between two like atoms of a non-metal or metalloid to those atoms.", "Electrons between the atoms, as in an electride, count as an atom's unless the density has a maximum there."], "caution": "The crystal's structure or ground state is in some doubt; see the notes after the results.", "structure": {"cell": {"a": 5.874, "b": 9.368, "c": 9.091}, "sites": [["Sc", "8k", 0.25, 0.25, 0.1672], ["Sc", "8l", 0.2239, 0.5823, 0], ["As", "4a", 0, 0, 0.25], ["O", "8l", 0.1198, 0.3737, 0]], "relaxed_in": "r²SCAN", "starting_structure": "a calculated one from the Alexandria database"}, "values": {"mean_charges_e": {"Sc": 1.33, "As": -2.21, "O": -1.45}, "charges_of_unlike_sites_e": {"Sc1": 1.31, "Sc2": 1.36}, "mean_basin_volumes_Å3": {"Sc": 14.9, "As": 35.8, "O": 13.8}, "electrons_outside_the_atoms_per_formula_unit": 0.23}, "ground_state": {"method": "r²SCAN", "program": "our DFT code", "energy_above_hull_meV_per_atom": 110, "magnetic_order": "antiferromagnetic"}, "notes_on_the_results": {"notes": ["The density has maxima away from the nuclei, whose 0.23 electrons per formula unit belong to no atom.", "The remaining notes are on the crystal's structure and ground state.", "Only some starts reach its moments, and DFT often gives such a metal moments that the real one lacks, so this one's may not be real."]}, "run_times": {"this_property": ["Our DFT code, r²SCAN single point with Bader charges (28 atoms, 180 k-points, spin-polarised): 2.9 min on 16 vCPUs (Intel Xeon)."]}}